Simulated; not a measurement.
{"formula": "V6SnAs", "space_group": "Pm-3", "property": "Mössbauer parameters", "of": {"nucleus": "119Sn"}, "method": {"name": "r²SCAN", "program": "dft", "known_error": "In our tests its isomer shifts missed 27 measured ones by 0.12 mm/s on average, and its splittings were typically a quarter off, and too large for tin(II)."}, "notes": ["The parameters are for atoms at rest. Velocities are for the γ ray of 23.87 keV.", "The isomer shift is against CaSnO₃ or SnO₂, from the density at the nucleus by a straight line that is fitted to the measured shifts of 27 sites. How well it ranks similar crystals hasn't been tested.", "The values leave out spin–orbit coupling."], "structure": {"cell": {"a": 4.824}, "sites": [["V", "6f", 0.2618, 0, 0.5], ["Sn", "1a", 0, 0, 0], ["As", "1b", 0.5, 0.5, 0.5]], "relaxed_in": "r²SCAN", "starting_structure": "a calculated one from the Open Quantum Materials Database"}, "values": {"sites": {"Sn": {"isomer_shift_mm_per_s": 1.43, "quadrupole_splitting_mm_per_s": 0}}}, "ground_state": {"method": "r²SCAN", "program": "dft", "energy_above_hull_meV_per_atom": 38, "magnetic_order": "none"}, "notes_on_the_results": {"notes": ["By Löwdin's projections, Sn's valence shell holds 1.29 s and 3.41 p electrons. These counts move charge from anions to cations, so they compare only between sites with like neighbours, and to about 0.03 electron. In a few test crystals an s electron was worth about +3.6 mm/s of shift, and a p electron −0.4."]}, "run_times": {"this_property": ["r²SCAN single point with electric field gradients (8 atoms, 3,456 k-points): 7 s on 16 vCPUs (AMD EPYC).", "r²SCAN single point with electric field gradients (8 atoms, 13×13×13 k-mesh): 18 s on 4 vCPUs (AMD EPYC).", "r²SCAN single point (8 atoms, 864 k-points): 14 s on 4 vCPUs (AMD EPYC).", "Together these used 4.0 vCPU-minutes."]}}